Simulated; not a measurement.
{"material": "amorphous SiO₂/largely crystalline HfO₂ with an oxide layer of 50% B and 50% Ce", "family": "dipole layers between amorphous silica and largely crystalline hafnia", "design": {"dopant": "B", "codopant": "Ce", "share": 50}, "added_cations_1e14_per_cm2": {"B": 3.63, "Ce": 3.63}, "method": "Learned potentials made this structure. NEP89 quenched the two films, and PET-MAD relaxed them, and then, with every mass set to 25 u, melted the middle of the stack at 5000 K, held it at 3200 K for 4.5 ps, cooled it to 1400 K in 9 ps and then to 100 K, and relaxed it. r²SCAN at 500 eV (PAW, Γ point, dipole correction) then relaxed it for up to 12 steps, towards 0.12 eV/Å. Atoms tagged 0 stayed where the potentials put them, and those tagged 2 moved as one body. The undoped stacks' and crystalline oxides' values were calculated beforehand in the DFT code, with the same PAW files. A threshold shift is the vacuum step of a blank, which is the same stack with a layer of HfO₂, less this stack's.", "check_against_measurements": "This method missed its check: for six elements, differences between mean shifts were 0.32 V off, where 0.25 was allowed and predicting no change gives 0.44. That supports a large change's direction, and not its size. The other quantities are unchecked. No measured shift was compared for B. No measured shift was compared for Ce.", "limits": "There is no silicon channel, gate metal or fixed charge, and the layer was put at the interface by hand. The potentials have no explicit long-range electrostatics. PET-MAD's energies favour large dipoles more than r²SCAN's do, so it probably exaggerates differences between layers. The slab's free faces can set its gap. The melt's height is fixed by an assumed volume for each oxide, which the added thickness mostly repeats.", "note": "This is one small glass. Its step scatters from glass to glass by 0.6 to 1.2 V, depending on the layer, so only the mean of many is a prediction. A state's shares are as the DFT code divides it among the atoms, and another division would give other shares.", "zero_of_the_shifts": "The blank only adds HfO₂ to HfO₂, which should shift nothing, yet its vacuum step lies 0.26 ± 0.05 V from that of the stack with no layer, for an unknown cause. So the zero of these shifts is unsure by about that much, and those from the blank were mostly more negative than the measured ones.", "threshold_shift_of_all_cells_V": {"mean": -0.518, "standard_error": 0.064, "cells": 124, "mean_from_the_stack_with_no_layer": -0.257}, "r2SCAN": {"vacuum_step_hafnia_less_silica_eV": -0.342, "slab_gap_eV": 0.946, "highest_filled_state_shares": {"O": 0.94, "Si": 0.0, "Hf": 0.04, "B": 0.0, "Ce": 0.02}, "lowest_empty_state_shares": {"O": 0.04, "Si": 0.0, "Hf": 0.0, "B": 0.0, "Ce": 0.96}, "threshold_shift_V": -1.564, "largest_force_left_eV_per_angstrom": 0.069, "dopants": {"B": {"effective_coordination_number": 2.96, "oxygen_bond_angstrom": 1.368, "share_of_its_oxygens_on_Si": 0.42, "share_of_its_oxygens_on_Hf": 0.33}, "Ce": {"effective_coordination_number": 4.32, "oxygen_bond_angstrom": 2.19, "share_of_its_oxygens_on_Si": 0.21, "share_of_its_oxygens_on_Hf": 0.58}}, "Si_O_Si_bridges": 43, "oxygens_on_one_Si": 10, "O_O_bonds": 0}, "structure_from_the_learned_potentials": {"cell_angstrom": [10.5, 10.5, 29.0], "elements": "O O O O O Si O Si O O O O Si O Si O Si O Si O O O O Si O Si Si Si O Si O O O Si O Si Si O Si Si O O Si O O Si O Si O O O O O O O Si Si O O O O Si O O O O O O Si O O Si O Hf O O O O Hf Hf O O Hf O O Hf O O Hf O Hf O O O O O Hf O Hf O O O O O O O Hf O O O Hf Hf Hf O O Hf O Hf Hf O O O Hf Hf Hf O O O O O O Hf Hf Hf O O Hf O O O O O O Hf O O O B O O B O O B Ce Ce O O O B O Ce Ce O O O", "tags": "0001011101010110011000000001011011100000001011011100110001011111101111011222212112112211212122221211222212212112211212122211112221121112111112121111111111111111111111", "positions_angstrom": [[1.98, 3.914, 7.842], [7.871, 2.614, 7.96], [5.545, 5.747, 6.464], [5.554, 8.472, 10.477], [4.013, 0.08, 5.884], [2.337, 2.165, 11.202], [3.813, 5.493, 10.268], [0.838, 4.625, 11.514], [9.98, 6.447, 5.082], [10.449, 1.298, 14.478], [4.756, 4.007, 8.232], [6.902, 10.393, 11.68], [0.583, 4.335, 8.572], [7.467, 9.669, 9.252], [5.675, 9.312, 11.862], [0.914, 9.46, 8.821], [7.845, 2.907, 6.345], [1.011, 3.009, 11.523], [2.234, 10.242, 9.342], [8.814, 4.104, 5.824], [8.344, 1.584, 5.509], [6.611, 7.559, 8.141], [1.002, 4.284, 5.428], [5.262, 9.753, 6.5], [1.362, 9.98, 6.308], [8.335, 0.04, 6.032], [10.143, 5.045, 5.922], [7.145, 7.942, 14.032], [5.351, 8.254, 5.876], [5.789, 4.169, 12.37], [8.406, 7.862, 13.012], [2.798, 0.661, 8.135], [9.917, 4.894, 12.228], [8.129, 10.272, 10.6], [3.21, 1.989, 12.554], [9.176, 7.733, 5.72], [5.084, 4.227, 6.662], [10.095, 8.07, 7.017], [2.203, 3.553, 6.254], [0.196, 9.522, 7.373], [6.27, 3.27, 6.094], [4.989, 9.603, 8.087], [3.733, 0.659, 13.332], [9.394, 0.018, 7.287], [8.816, 1.128, 10.08], [4.35, 4.028, 9.788], [2.123, 1.965, 5.949], [3.517, 5.931, 11.826], [9.262, 9.338, 11.284], [5.562, 3.652, 10.846], [6.756, 10.362, 6.371], [8.835, 9.25, 5.103], [3.371, 7.463, 12.201], [4.337, 10.2, 12.139], [10.26, 2.956, 8.744], [2.582, 0.539, 6.536], [6.294, 7.138, 6.594], [2.95, 9.063, 10.124], [7.734, 7.048, 5.913], [4.773, 5.367, 12.682], [8.419, 3.579, 10.486], [8.698, 3.826, 12.07], [7.348, 4.562, 12.629], [2.104, 5.248, 12.265], [1.828, 0.728, 10.62], [10.331, 5.324, 7.525], [3.221, 2.902, 10.08], [0.799, 5.108, 9.964], [8.8, 2.535, 9.298], [5.509, 3.135, 13.582], [3.7, 4.014, 5.846], [6.11, 8.824, 9.008], [5.341, 4.824, 19.999], [1.779, 7.369, 22.39], [5.277, 0.686, 23.918], [0.029, 0.999, 22.092], [5.276, 3.493, 23.856], [3.557, 5.281, 18.177], [8.78, 2.119, 22.385], [3.653, 8.9, 19.821], [0.338, 0.072, 18.608], [1.777, 0.686, 23.913], [3.393, 3.892, 19.797], [6.214, 10.101, 17.749], [5.28, 8.746, 23.864], [5.28, 7.37, 22.394], [1.761, 8.065, 20.076], [0.23, 5.266, 18.27], [3.53, 10.035, 23.489], [1.514, 5.606, 16.061], [0.031, 10.037, 23.488], [10.184, 2.875, 18.092], [3.528, 1.0, 22.098], [8.779, 5.934, 23.915], [5.274, 5.932, 23.918], [7.033, 8.778, 21.913], [9.121, 1.231, 18.61], [0.029, 6.252, 22.096], [0.298, 4.132, 16.522], [5.322, 7.519, 20.264], [1.777, 5.933, 23.911], [3.528, 6.253, 22.095], [1.775, 3.493, 23.85], [7.028, 6.254, 22.102], [3.745, 2.693, 18.098], [3.522, 3.523, 21.9], [0.026, 4.782, 23.48], [5.406, 10.087, 20.15], [0.028, 8.773, 21.91], [8.811, 2.386, 20.303], [0.198, 3.883, 19.859], [3.525, 4.783, 23.482], [5.278, 2.119, 22.389], [8.564, 10.11, 19.742], [6.903, 6.534, 14.794], [7.03, 10.036, 23.494], [5.243, 2.312, 20.225], [1.778, 2.118, 22.382], [6.972, 8.893, 19.729], [1.782, 8.744, 23.859], [8.778, 3.495, 23.854], [0.024, 3.524, 21.897], [8.799, 6.348, 18.439], [5.281, 6.249, 18.584], [7.168, 0.254, 16.178], [6.67, 4.85, 17.743], [7.027, 3.527, 21.903], [7.029, 1.004, 22.104], [8.78, 8.745, 23.867], [4.981, 0.947, 14.33], [8.979, 0.474, 16.719], [7.027, 4.784, 23.487], [4.932, 0.977, 18.689], [10.39, 8.979, 19.73], [7.051, 7.435, 18.265], [8.784, 0.687, 23.915], [7.0, 3.552, 19.68], [1.752, 2.551, 20.235], [3.388, 0.99, 16.572], [8.755, 7.607, 20.259], [2.489, 10.317, 13.888], [3.538, 8.777, 21.908], [9.483, 3.427, 15.057], [8.78, 7.372, 22.395], [1.831, 2.745, 16.55], [6.709, 2.133, 15.351], [7.11, 2.036, 18.289], [5.744, 2.081, 14.401], [9.004, 2.484, 12.931], [1.831, 5.079, 20.136], [9.687, 2.34, 14.172], [1.551, 8.858, 16.39], [9.007, 5.493, 16.522], [2.994, 2.202, 17.037], [1.887, 6.779, 17.741], [1.172, 0.203, 16.181], [10.228, 7.772, 18.167], [5.867, 8.306, 13.088], [8.634, 4.854, 19.75], [9.427, 8.399, 12.306], [3.213, 0.08, 19.024], [1.991, 8.993, 12.081], [7.395, 4.635, 15.64], [0.198, 8.007, 12.551], [3.909, 7.802, 18.138], [7.314, 9.209, 15.016]]}, "structure_after_r2SCAN": {"cell_angstrom": [10.5, 10.5, 29.0], "elements": "O O O O O Si O Si O O O O Si O Si O Si O Si O O O O Si O Si Si Si O Si O O O Si O Si Si O Si Si O O Si O O Si O Si O O O O O O O Si Si O O O O Si O O O O O O Si O O Si O Hf O O O O Hf Hf O O Hf O O Hf O O Hf O Hf O O O O O Hf O Hf O O O O O O O Hf O O O Hf Hf Hf O O Hf O Hf Hf O O O Hf Hf Hf O O O O O O Hf Hf Hf O O Hf O O O O O O Hf O O O B O O B O O B Ce Ce O O O B O Ce Ce O O O", "tags": "0001011101010110011000000001011011100000001011011100110001011111101111011222212112112211212122221211222212212112211212122211112221121112111112121111111111111111111111", "positions_angstrom": [[1.98, 3.914, 7.842], [7.871, 2.614, 7.96], [5.545, 5.747, 6.464], [5.608, 8.471, 10.481], [4.013, 0.08, 5.884], [2.382, 2.218, 11.196], [3.825, 5.567, 10.227], [0.899, 4.696, 11.487], [9.98, 6.447, 5.082], [10.873, 1.883, 14.519], [4.756, 4.007, 8.232], [6.971, 10.426, 11.63], [0.583, 4.335, 8.572], [7.467, 9.7, 9.192], [5.73, 9.368, 11.829], [0.914, 9.46, 8.821], [7.845, 2.907, 6.345], [1.076, 3.084, 11.534], [2.213, 10.269, 9.36], [8.814, 4.104, 5.824], [8.344, 1.584, 5.509], [6.611, 7.559, 8.141], [1.002, 4.284, 5.428], [5.262, 9.753, 6.5], [1.362, 9.98, 6.308], [8.335, 0.04, 6.032], [10.143, 5.045, 5.922], [7.246, 7.972, 13.952], [5.351, 8.254, 5.876], [5.835, 4.293, 12.334], [8.42, 7.793, 12.831], [2.798, 0.661, 8.135], [9.963, 5.0, 12.151], [8.169, 10.269, 10.531], [3.289, 2.035, 12.517], [9.176, 7.733, 5.72], [5.084, 4.227, 6.662], [10.095, 8.07, 7.017], [2.203, 3.553, 6.254], [0.196, 9.522, 7.373], [6.27, 3.27, 6.094], [4.989, 9.603, 8.087], [3.912, 0.739, 13.264], [9.394, 0.018, 7.287], [8.859, 1.132, 10.053], [4.372, 4.092, 9.786], [2.123, 1.965, 5.949], [3.566, 6.035, 11.785], [9.302, 9.308, 11.17], [5.609, 3.756, 10.815], [6.756, 10.362, 6.371], [8.835, 9.25, 5.103], [3.414, 7.561, 12.188], [4.396, 10.273, 12.024], [10.26, 2.956, 8.744], [2.582, 0.539, 6.536], [6.294, 7.138, 6.594], [2.93, 9.106, 10.163], [7.734, 7.048, 5.913], [4.862, 5.53, 12.604], [8.444, 3.587, 10.492], [8.759, 3.907, 12.057], [7.4, 4.609, 12.618], [2.159, 5.341, 12.237], [1.834, 0.793, 10.616], [10.331, 5.324, 7.525], [3.26, 2.953, 10.073], [0.845, 5.142, 9.931], [8.804, 2.547, 9.298], [5.415, 3.271, 13.504], [3.7, 4.014, 5.846], [6.12, 8.831, 8.997], [5.447, 5.754, 19.75], [1.907, 8.281, 22.042], [5.405, 1.598, 23.569], [0.157, 1.912, 21.743], [5.404, 4.406, 23.507], [3.773, 6.132, 17.793], [8.908, 3.031, 22.037], [3.774, 9.852, 19.431], [0.467, 0.942, 18.317], [1.905, 1.599, 23.564], [3.554, 4.775, 19.444], [6.458, 10.9, 17.48], [5.408, 9.659, 23.515], [5.408, 8.282, 22.046], [1.895, 9.004, 19.703], [0.333, 6.062, 17.899], [3.658, 10.947, 23.141], [1.594, 6.469, 15.7], [0.159, 10.949, 23.139], [10.338, 3.64, 17.735], [3.656, 1.913, 21.749], [8.907, 6.846, 23.567], [5.402, 6.845, 23.569], [7.161, 9.69, 21.564], [9.184, 2.064, 18.219], [0.157, 7.165, 21.747], [0.466, 4.941, 16.181], [5.442, 8.463, 19.933], [1.905, 6.845, 23.562], [3.656, 7.166, 21.747], [1.903, 4.406, 23.502], [7.156, 7.166, 21.754], [4.059, 3.604, 17.733], [3.65, 4.435, 21.552], [0.154, 5.695, 23.131], [5.504, 11.027, 19.78], [0.156, 9.686, 21.561], [8.92, 3.241, 19.927], [0.337, 4.711, 19.493], [3.653, 5.695, 23.133], [5.406, 3.031, 22.04], [8.692, 10.993, 19.413], [6.875, 6.583, 14.684], [7.158, 10.948, 23.145], [5.426, 3.203, 19.865], [1.906, 3.03, 22.033], [7.103, 9.769, 19.413], [1.91, 9.657, 23.51], [8.905, 4.407, 23.506], [0.152, 4.436, 21.548], [8.902, 7.15, 18.072], [5.426, 7.153, 18.31], [7.382, 0.447, 15.784], [6.891, 5.726, 17.633], [7.155, 4.44, 21.554], [7.157, 1.916, 21.755], [8.908, 9.658, 23.519], [5.3, 0.976, 14.1], [9.028, 1.065, 16.432], [7.155, 5.696, 23.138], [5.208, 1.892, 18.296], [10.488, 9.804, 19.385], [7.183, 8.307, 17.933], [8.912, 1.6, 23.566], [7.144, 4.488, 19.406], [1.92, 3.428, 19.865], [3.799, 2.113, 15.971], [8.853, 8.485, 19.913], [2.709, 10.423, 13.923], [3.665, 9.689, 21.559], [9.614, 3.895, 14.913], [8.908, 8.285, 22.047], [2.092, 3.704, 16.331], [6.894, 2.348, 15.092], [7.254, 3.074, 17.853], [5.852, 2.237, 14.248], [9.159, 2.623, 12.968], [1.978, 5.968, 19.689], [9.928, 2.741, 14.161], [1.843, 9.59, 16.408], [9.075, 6.071, 16.219], [3.33, 3.217, 16.616], [2.033, 7.554, 17.471], [1.649, 0.991, 16.254], [10.308, 8.579, 17.834], [5.925, 8.461, 13.124], [8.829, 5.739, 19.478], [9.465, 8.366, 12.184], [3.424, 0.941, 18.332], [2.054, 9.093, 12.177], [7.517, 4.824, 15.721], [0.25, 8.045, 12.482], [4.065, 8.664, 17.851], [7.644, 9.183, 14.94]]}, "run_times": ["melt and quench of 2 cells with the learned potential PET-MAD, 64 runs (166 atoms): 3,548 to 6,232 s each on 4 vCPUs (AMD EPYC, Intel Xeon).", "r²SCAN relaxation, 127 runs (166 atoms): 503 to 9,206 s each on 16 vCPUs (AMD EPYC, Intel Xeon).", "HSE06 single point, 4 runs (166 atoms): 653 to 1,732 s each on 16 vCPUs (AMD EPYC, Intel Xeon)."]}